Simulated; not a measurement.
{"formula": "Rb2CeAcTe4", "space_group": "P2/m", "property": "orbital make-up of the electronic states", "method": {"name": "r²SCAN+rVV10, with Löwdin's projections of the states", "program": "our DFT code", "known_error": "In our tests on 61 crystals, our DFT code and VASP agreed within 0.05 eV on a centre and 1 point on a share nine times in ten, but another choice of orbitals often changes a share by 10 to 60% of itself, and typically moves a centre by 0.1 eV, or by 0.3 for an early metal's d and 0.7 for a metal's p."}, "notes": ["Our DFT code projects the states on free atoms' orbitals, made orthogonal by Löwdin's method, and our own script averages over energy, so counts and shares are approximate.", "A shell's centre is the mean energy of the middle 80% of its filled states, over all its element's atoms, and its marks are the means around their 10% and 90% points. Its count includes its share of the bonds, so a formally empty shell has one too.", "Energies are from the valence-band top, and states are counted down to −12 eV, or −17 for Rb 4p, Ce 5d, Ac 6d, Te 5s and Te 5p. A shell may have gaps between its marks, so its centre is a mean and needn't be a level. Weight in a distant band can pull a mark far out, and the centre too.", "The shares of the highest filled and the lowest empty state are means over any states that are degenerate with them. Those within 0.3 eV can differ, since a flatter band nearby can outweigh that state.", "The rest of the states lies in shells that aren't named, such as most elements' outer s, or in no orbital, as between the atoms. Most metals' empty p shells aren't projected on, so their neighbours' counts and shares take in part of that weight.", "The d shells of Ce and Ac are wide enough to take in part of the neighbours' states, so their weight in the filled states can be too high.", "The f shell of Ac is empty in the free atom, so its count is mixed in from other states, and its weight in the filled states depends much on the projection.", "These states are calculated without spin–orbit coupling, which would split Ce 4f, Rb 4p and Te 5p.", "The remaining notes are on the crystal's structure and ground state.", "r²SCAN leaves the 4f electron of trivalent Ce at the Fermi level, which can make an insulator a metal. A partly filled 4f shell has several states in r²SCAN, and a calculation can end in one that is up to 0.1 eV per atom above the lowest.", "r²SCAN+rVV10 can choose the wrong magnetic order, or give one to a crystal that really has none."], "caution": "The crystal's structure or ground state is in some doubt; see the notes after the results.", "values": {"filled_shells": {"Rb 4p": {"electrons_per_atom": 6.0, "centre_eV": -11.41, "lower_mark_eV": -11.6, "upper_mark_eV": -11.0}, "Ce 5d": {"electrons_per_atom": 1.7, "centre_eV": null, "lower_mark_eV": null, "upper_mark_eV": -1.6}, "Ce 4f": {"electrons_per_atom": 1.2, "centre_eV": -0.14, "lower_mark_eV": -1.3, "upper_mark_eV": 0.0}, "Ac 6d": {"electrons_per_atom": 1.8, "centre_eV": null, "lower_mark_eV": null, "upper_mark_eV": -1.6}, "Ac 5f": {"electrons_per_atom": 0.4, "centre_eV": -2.64, "lower_mark_eV": -10.1, "upper_mark_eV": -1.0}, "Te 5s": {"electrons_per_atom": 1.7, "centre_eV": -10.21, "lower_mark_eV": -10.9, "upper_mark_eV": -10.0}, "Te 5p": {"electrons_per_atom": 4.8, "centre_eV": -1.86, "lower_mark_eV": -2.8, "upper_mark_eV": -1.1}}, "shares_within_0.3_eV_of_the_valence_band_top_percent": {"Ce 4f": 100}, "shares_within_0.3_eV_of_the_conduction_band_bottom_percent": {"Ce 4f": 93, "Te 5p": 3, "Ac 6d": 2, "Ce 5d": 1, "the rest": 1}, "shares_of_the_highest_filled_state_percent": {"Ce 4f": 100}, "shares_of_the_lowest_empty_state_percent": {"Ce 4f": 93, "Ce 5d": 3, "Ac 6d": 2, "Te 5p": 1, "the rest": 1}}, "structure": {"cell": {"a": 8.248, "b": 4.762, "c": 8.864, "beta": 108.06}, "sites": [["Rb", "1a", 0, 0, 0], ["Rb", "1e", 0.5, 0.5, 0], ["Ce", "1f", 0, 0.5, 0.5], ["Ac", "1g", 0.5, 0, 0.5], ["Te", "2m", 0.2281, 0, 0.7097], ["Te", "2n", 0.253, 0.5, 0.2852]], "relaxed_in": "r²SCAN+rVV10", "starting_structure": "a calculated one from the Alexandria database"}, "ground_state": {"method": "r²SCAN+rVV10", "program": "our DFT code", "energy_above_hull_meV_per_atom": 4, "magnetic_order": "antiferromagnetic"}, "notes_on_the_results": {"notes": ["Part of Ce 5d lies far down, among the s bands, which pull its lower mark down to −8.7 eV, and can pull its centre too, which comes out at −2.61 eV, so neither is given as a value.", "Part of Ac 6d lies far down, among the s bands, which pull its lower mark down to −10.3 eV, and can pull its centre too, which comes out at −3.05 eV, so neither is given as a value.", "The highest energy at which Rb 4p holds most of the states is −11.23 eV, and the next band begins 0.45 eV above that.", "The remaining notes are on the crystal's structure and ground state.", "Beside the open 4f shell of trivalent Ce, the gap in r²SCAN+rVV10 usually opens at the 4f levels, and one of this size was typically a third of HSE06's in our tests."]}, "run_times": {"this_property": ["Our DFT code, r²SCAN+rVV10 single point with density of states (16 atoms, 36 k-points, 7×7×7 k-mesh for the density of states, spin-polarised): 3.1 min on 16 vCPUs (Intel Xeon)."]}}